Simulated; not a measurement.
{"formula": "C9H6O8Pb2", "space_group": "P-1", "property": "electric field gradients and quadrupole couplings", "method": {"name": "r²SCAN+rVV10", "program": "dft", "known_error": "In our tests on 74 crystals, 83 quadrupole couplings of various elements lay typically 10% from the measured ones, and within 25% four times in five, though small ones can be far off."}, "notes": ["The gradients are for atoms at rest. Vzz is the tensor's principal value of largest size. A coupling is the size of eQVzz/h, for the isotope's tabulated quadrupole moment Q (Stone, IAEA, INDC(NDS)-0833, 2021). A site's number counts its element's sites in the structure's order.", "Spin–orbit coupling is left out, which can move the gradients at and beside Pb. In our tests it moved some heavy elements' by next to nothing, and Bi's in Bi₂Se₃ by over half.", "We haven't compared a gradient at Pb1 and Pb2 with measurement, so the known error doesn't cover it.", "Our tests had no ²H. Where water or a CH₃, NH₃ or NH₄ group turns, a measured coupling is an average, and can be far smaller.", "The remaining notes are on the crystal's structure and ground state.", "The gap in r²SCAN+rVV10 is typically 20 to 30% too narrow, by our tests."], "caution": "Some of these results are doubtful; see the notes after them.", "structure": {"cell": {"a": 7.555, "b": 7.591, "c": 10.618, "alpha": 67.4, "beta": 71.32, "gamma": 86.67}, "sites": [["Pb", "2i", 0.2193, 0.4741, 0.0587], ["Pb", "2i", 0.2623, 0.3565, 0.7261], ["H", "2i", -0.0053, 0.7852, 0.9868], ["H", "2i", 0.0342, 0.9742, 0.7825], ["H", "2i", 0.0785, 0.9089, 0.1292], ["H", "2i", 0.143, 0.6572, 0.4034], ["H", "2i", 0.2314, 0.0736, 0.5635], ["H", "2i", 0.4217, 0.8907, 0.8545], ["C", "2i", 0.037, 0.7369, 0.6423], ["C", "2i", 0.1762, 0.8503, 0.5003], ["C", "2i", 0.2184, 0.7846, 0.389], ["C", "2i", 0.2681, 0.0178, 0.4794], ["C", "2i", 0.3608, 0.8808, 0.2605], ["C", "2i", 0.4121, 0.1131, 0.3518], ["C", "2i", 0.4048, 0.8081, 0.1418], ["C", "2i", 0.4629, 0.0402, 0.2439], ["C", "2i", 0.4897, 0.7081, 0.6669], ["O", "2i", -0.0079, 0.5644, 0.6702], ["O", "2i", 0.0298, 0.1879, 0.2667], ["O", "2i", 0.0442, 0.0366, 0.8461], ["O", "2i", 0.0453, 0.3499, 0.952], ["O", "2i", 0.2742, 0.7919, 0.0967], ["O", "2i", 0.3374, 0.6423, 0.7724], ["O", "2i", 0.4296, 0.2355, 0.9053], ["O", "2i", 0.4425, 0.3703, 0.4207]], "relaxed_in": "r²SCAN+rVV10", "starting_structure": "a measured one from the Crystallography Open Database"}, "values": {"sites": {"Pb1": {"Vzz_1e21_V_per_m2": -24.6, "asymmetry": 0.36}, "Pb2": {"Vzz_1e21_V_per_m2": -15.1, "asymmetry": 0.8}, "H1": {"Vzz_1e21_V_per_m2": 3.53, "asymmetry": 0.0, "isotope": "2H", "quadrupole_coupling_size_MHz": 0.244, "highest_NQR_line_MHz": 0.183}, "H2": {"Vzz_1e21_V_per_m2": 3.23, "asymmetry": 0.09, "isotope": "2H", "quadrupole_coupling_size_MHz": 0.223, "highest_NQR_line_MHz": 0.172}, "H3": {"Vzz_1e21_V_per_m2": 2.99, "asymmetry": 0.13, "isotope": "2H", "quadrupole_coupling_size_MHz": 0.207, "highest_NQR_line_MHz": 0.162}, "H4": {"Vzz_1e21_V_per_m2": 2.74, "asymmetry": 0.04, "isotope": "2H", "quadrupole_coupling_size_MHz": 0.189, "highest_NQR_line_MHz": 0.144}, "H5": {"Vzz_1e21_V_per_m2": 2.91, "asymmetry": 0.03, "isotope": "2H", "quadrupole_coupling_size_MHz": 0.201, "highest_NQR_line_MHz": 0.152}, "H6": {"Vzz_1e21_V_per_m2": 2.74, "asymmetry": 0.05, "isotope": "2H", "quadrupole_coupling_size_MHz": 0.189, "highest_NQR_line_MHz": 0.144}, "C1": {"Vzz_1e21_V_per_m2": 3.85, "asymmetry": 0.37}, "C2": {"Vzz_1e21_V_per_m2": 2.32, "asymmetry": 0.49}, "C3": {"Vzz_1e21_V_per_m2": 3.67, "asymmetry": 0.12}, "C4": {"Vzz_1e21_V_per_m2": 3.54, "asymmetry": 0.01}, "C5": {"Vzz_1e21_V_per_m2": 2.56, "asymmetry": 0.33}, "C6": {"Vzz_1e21_V_per_m2": 2.44, "asymmetry": 0.44}, "C7": {"Vzz_1e21_V_per_m2": 3.79, "asymmetry": 0.31}, "C8": {"Vzz_1e21_V_per_m2": 3.64, "asymmetry": 0.17}, "C9": {"Vzz_1e21_V_per_m2": 3.68, "asymmetry": 0.35}, "O1": {"Vzz_1e21_V_per_m2": -12.6, "asymmetry": 0.51, "Vzz_axis": "at 88° to its shortest bond (to C)", "isotope": "17O", "quadrupole_coupling_size_MHz": 7.77, "highest_NQR_line_MHz": 2.23}, "O2": {"Vzz_1e21_V_per_m2": -10.1, "asymmetry": 0.89, "Vzz_axis": "at 86° to its shortest bond (to C)", "isotope": "17O", "quadrupole_coupling_size_MHz": 6.24, "highest_NQR_line_MHz": 1.68}, "O3": {"Vzz_1e21_V_per_m2": -10.7, "asymmetry": 0.95, "Vzz_axis": "at 89° to the line to its nearest atom, an H", "isotope": "17O", "quadrupole_coupling_size_MHz": 6.61, "highest_NQR_line_MHz": 1.76}, "O4": {"Vzz_1e21_V_per_m2": 8.6, "asymmetry": 0.27, "Vzz_axis": "towards a neighbouring H", "isotope": "17O", "quadrupole_coupling_size_MHz": 5.32, "highest_NQR_line_MHz": 1.57}, "O5": {"Vzz_1e21_V_per_m2": -12.1, "asymmetry": 0.57, "Vzz_axis": "at 90° to its shortest bond (to C)", "isotope": "17O", "quadrupole_coupling_size_MHz": 7.51, "highest_NQR_line_MHz": 2.13}, "O6": {"Vzz_1e21_V_per_m2": -10.4, "asymmetry": 0.93, "Vzz_axis": "at 86° to its shortest bond (to C)", "isotope": "17O", "quadrupole_coupling_size_MHz": 6.43, "highest_NQR_line_MHz": 1.72}, "O7": {"Vzz_1e21_V_per_m2": -11.4, "asymmetry": 0.65, "Vzz_axis": "at 88° to its shortest bond (to C)", "isotope": "17O", "quadrupole_coupling_size_MHz": 7.06, "highest_NQR_line_MHz": 1.98}, "O8": {"Vzz_1e21_V_per_m2": -12.4, "asymmetry": 0.42, "Vzz_axis": "at 87° to its shortest bond (to C)", "isotope": "17O", "quadrupole_coupling_size_MHz": 7.69, "highest_NQR_line_MHz": 2.23}}}, "ground_state": {"method": "r²SCAN+rVV10", "program": "dft", "energy_above_hull_meV_per_atom": 121, "magnetic_order": "none"}, "notes_on_the_results": {"notes": ["By Löwdin's projections, O1's p orbital along the axis of Vzz holds 1.81 electrons, and the two across it 1.51 each on average; O5's p orbital along the axis of Vzz holds 1.80 electrons, and the two across it 1.51 each on average; O8's p orbital along the axis of Vzz holds 1.80 electrons, and the two across it 1.51 each on average. These counts move charge from anions to cations, so they compare only between sites with like neighbours, and to about 0.03 electron. In our tests such counts followed large changes of a gradient, but not always those of about 10%.", "Where the asymmetry is near 1, Vzz's sign and axis say little."]}, "run_times": {"this_property": ["r²SCAN+rVV10 single point with electric field gradients (50 atoms, 84 k-points): 27 s on 16 vCPUs (AMD EPYC).", "r²SCAN+rVV10 single point (50 atoms, 84 k-points): 50 s on 16 vCPUs (AMD EPYC).", "Together these used 21 vCPU-minutes."]}}